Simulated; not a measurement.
{"formula": "AlTaO4", "space_group": "Pbcn", "property": "point defect", "of": {"defect": "Cl on O's site", "site": ["O", "8d", 0.2261, 0.1873, 0.081]}, "method": {"name": "HSE06 supercell at one k-point, with the atoms held where r²SCAN left them after a search in PBEsol, and corrected for its size", "program": "VASP 6.6.1, with our DFT code for the band gap and the permittivities, and pydefect 0.10.1 for the correction", "known_error": "Twenty donors' levels were 0.13 eV from measured ones on average, but the eight deeper than 0.1 eV were 0.3 off and the worst 1.2."}, "notes": ["Charges from +1 to −1 were calculated, in a supercell of 96 atoms whose images lie 9.5 Å apart. There, at one mean-value k-point, away from Γ, VASP relaxed nine defect structures with PBEsol, and then, with r²SCAN, the best at each charge that the defect held. A relaxation stops, often at its first step in the second functional, once it is predicted to gain under 4 meV more in the first or 8 meV in the second, and that gain is counted. One that runs out of steps may have up to 50 meV left. The size correction (after Kumagai and Oba) uses a static permittivity of 17 to 46 by axis. Of two sites it is on the one that is lowest at a charge of +1, by 0.39 eV in PBEsol. Its other charges were started only there, and on another site its levels may differ.", "Only the nearest neighbours are listed, so longer bonds may be left out.", "In such a compound of Ta, HSE06's gap may be too wide as well as too narrow, and the levels' depths err with it.", "The remaining notes are on the crystal's structure and ground state.", "In a wide-gap oxide of Ti, V, Nb, Ta, Mo or W, the gap in r²SCAN is typically 0 to 15% below the measured edge of absorption, by our tests."], "caution": "Some of these results are doubtful; see the notes after them.", "structure": {"cell": {"a": 4.473, "b": 11.286, "c": 4.759}, "sites": [["Al", "4c", 0, 0.0651, 0.25], ["Ta", "4c", 0, 0.3319, 0.25], ["O", "8d", 0.2261, 0.1873, 0.081], ["O", "8d", 0.2329, 0.0573, 0.5771]], "relaxed_in": "r²SCAN", "starting_structure": "a measured one from the Crystallography Open Database"}, "values": {"host_band_gap_eV": 4.96, "stable_charges": [1, 0], "further_charges_may_be_stable": true, "transition_levels": [{"charges": "+1/0", "above_valence_band_eV": null, "below_conduction_band_eV": null}]}, "ground_state": {"method": "r²SCAN", "program": "our DFT code", "energy_above_hull_meV_per_atom": 0, "magnetic_order": "none"}, "notes_on_the_results": {"notes": ["VASP then ran HSE06 on two of the defect's structures and on the perfect cell, with the atoms held. Those are the states that were stable in r²SCAN or might become so, and the hybrid hasn't tested any other charge. The valence-band top is the perfect cell's highest level, moved by r²SCAN's step from its k-point to the true top, and the gap of 5.0 eV is HSE06's by our DFT code. These values leave out spin–orbit coupling, which narrows the ground state's gap by 0.02 eV.", "As the Fermi level rises through the gap, the defect's charge goes from +1 to 0. (+1/0) isn't settled: at a charge of 0, the study in r²SCAN, with self-interaction taken out, traps its electron, and the hybrid binds it less than that study does, and by under 0.6 eV if at all, on a structure from that study. It isn't known whether the defect can turn negative.", "Counting from the valence-band top, the study from r²SCAN's energies, in the same gap, has (+1/0) at 4.42 eV. That study's energy at a charge of 0 isn't plain r²SCAN's, whose self-interaction tends to spread a carrier. The trapped electron's energy is taken from its orbital, as calculated in the same structure without that carrier.", "At a charge of +1, it has 1 Al at 2.20 Å, 2 Ta at 2.36 to 2.42 Å and 2 O at 2.68 Å, where O had 1 Al at 1.89 Å, 2 Ta at 2.01 to 2.08 Å and 1 O at 2.76 Å, and lies 0.3 Å off the site.", "With self-interaction taken out, the study in r²SCAN traps an electron 0.54 eV from the conduction-band bottom, at a charge of 0. Methods can differ by half an eV or more on such a carrier, even on one structure.", "At a charge of −1 the extra electrons spread widely from each of the search's usual starting structures that settled in PBEsol, whose conduction band lies too low. So four distorted starting structures were relaxed again at a k-point where that band lies 0.19 eV higher. None gave a settled structure with those electrons localised in the gap. A DX centre isn't ruled out.", "These further numbers aren't settled. A state at a charge of 0 isn't counted, since a carrier is bound less than in r²SCAN with its self-interaction taken out. If it is counted, then by HSE06's own states, at +1 and 0, (+1/0) lies 0.21 eV below the conduction-band bottom.", "No starting structure put a second electron into the first one's distortion, so a state with two may lie lower than any here, which would deepen its level or add one."]}, "run_times": {"this_property": ["Our DFT code, r²SCAN single point (24 atoms, 40 k-points): 12 s on 4 vCPUs (Intel Xeon Platinum 8259CL).", "Our DFT code, HSE06 single point with band energies (24 atoms, 30 k-points, bands at 3 k-points): 61 s on 16 vCPUs (AMD EPYC).", "Our DFT code, r²SCAN single point with band energies (24 atoms, 108 k-points, bands at 4 k-points): 14 s on 4 vCPUs (AMD EPYC).", "Our DFT code, r²SCAN DFPT Γ-point phonons, permittivity and Born charges with their ground state (24 atoms, 40 k-points, further k-points of its own for the field's response): 39 s on 16 vCPUs (AMD EPYC).", "pydefect, finite-size charge corrections, 15 runs: 2 to 5 s each on 4 vCPUs, summing to 44 s.", "Its runs, timed or not, include those on the perfect crystal, and the semilocal search for the defect's structures."]}}